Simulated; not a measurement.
{"defect": "Al in place of Si", "place": "8.4 Å from the electrode's outer plane at interface 1, in the amorphous SiO₂", "stack": "amorphous SiO₂ between Ru(0001) electrodes with 1.1 more O per nm²", "series": ["Al in place of the oxide's cation, in a stack of amorphous SiO₂ between Ru(0001) electrodes with 1.1 more O per nm², by its depth"], "model": "The clean cell has 185 atoms and an area of 95 Å², with sides of 9.8 and 9.8 Å. It repeats the electrode and the oxide with no vacuum, so it's a shorted capacitor with two interfaces, whose outer planes of metal are 21.1 Å apart. The electrode is 5 atomic planes of hcp Ru(0001). It has r²SCAN's lattice. The oxide has 1 O atom beyond its formula for each interface. The learned potential PET-MAD melted the oxide and cooled it over 19 ps to its bulk's density, with springs that kept the electrode whole, the silica fully bonded and the layers from mixing. r²SCAN took the lowest of 2 such stacks, tried 14 local disturbances on it (none of the last round lowered it by over 0.06 eV), and relaxed its atoms and period. A later switch of two bonds lowered it by 0.7 eV, and is included. It is one model, and a real interface has many structures. A barrier comes from a straight line through the oxide's inner potentials, extended towards the metal, though in a glass they can bend. ", "method": "Plane-wave PAW DFT, with waves that fade out about a cutoff of 510 eV and end at 561, a shifted 2×2×1 k-mesh and 0.2 eV of Gaussian smearing, extrapolated to none. The meta-GGA r²SCAN and the screened hybrid HSE06 each relaxed all the atoms, and the meta-GGA LAK is a single point on r²SCAN's structures. Each functional's last run had a search for lower electronic states, and a free spin unless a note says otherwise. A hybrid gives the oxide the widest gap of these, and is the least suited to the metal. The learned potential PET-MAD relaxed 15 starts at this site. r²SCAN relaxed 4 of the resulting forms, and then the lowest with its ions moved as for a higher and a lower charge. HSE06 began from r²SCAN's lowest, from any near rival of another charge, and with those moves if a level lay near the Fermi level. Before r²SCAN's lowest form was chosen, another learned potential relaxed 64 distortions of the best so far, which gave no new form to try. The lattice is the clean stack's. Every formation energy includes r²SCAN's step to a 4×4×1 mesh, which is +0.02 eV. The oxide's band edges are its bulk's in the same functional, lined up by the potential at its inner atoms. A glass's lie in the tails of its bands. The cell is neutral, so any charge on the defect comes from the electrodes, whose Fermi level sets it. Every value is for this cell's 10.5 × 10¹³ defects per cm², with no correction to a lone defect. Inside the oxide that density favours smaller charges, lowers a positive defect's levels and raises a negative one's. No value has vibrations or temperature.", "known_errors": "Against 10 measured barriers for electrons, in stacks with stoichiometric interfaces, HSE06 was 1.34 eV off on average (42% of their size), mostly too low. That failed our check, as it did no better between like cases than predicting no change. Against 8 measured barriers for electrons, in stacks with oxidised interfaces, HSE06 was 0.80 eV off on average (25% of their size), mostly too low. That failed our check, as it did no better between like cases than predicting no change. A defect's shift of the barrier had the measured sign in 9 of 9 cases in HSE06, as a median over sites, though 7 of those medians were under 0.1 eV. No formation energy or size of a shift was checked. Where this model's barriers differ from a real gate's, a defect inside the oxide can take another charge there, and its energy differs by about its charge times that. In r²SCAN, doubling the cell's area (at one k-point) lowered the formation energies of charged defects inside the oxide by 0.07 to 0.21 eV in HfO₂ (four cases, averaging 3.5% of their mean size) and by 0.4 to 0.5 eV in SiO₂ (three, 23%). It moved two in amorphous Al₂O₃ by −0.1 and +0.7 eV, the second of which had rebuilt the small cell's glass, and two at an interface by up to 0.06 eV. A harder search, from other random starts, agreed within 0.02 eV in 22 of 23 sampled cases, and lowered one O vacancy in a glass by 1.4 eV (23%). Both used only PET-MAD. Further starts from another learned potential lowered 5 of 50 cases by over 0.1 eV, by a median of 0.4 eV (19%) and up to 4.8, and the method says whether this case had those. No search annealed, so a lower form can still be missed, above all in a glass.", "notes": ["By a continuum model that is good to about a factor of two, with a charge of −1 its periodic copies raise the formation energy by roughly 0.4 eV, against a lone defect's between the same electrodes.", "With a free spin HSE06 makes a false magnet of this electrode (0.32 μB on its average atom), which its values here include.", "In HSE06 the spins of far atoms differ from the clean stack's, which adds noise to that energy."], "conventions": "A formation energy exchanges atoms with fcc Al and Si. A solid element has its r²SCAN structure and no spin, and a hybrid's energy for a metal is a doubtful zero. Edges and peaks count from the Fermi level, and the near atoms' places from the defect, with z rising through the oxide from interface 1 to 2. The barrier runs from the Fermi level to the oxide's conduction edge, and HSE06's is for its own relaxed stack. The bands' shift fades towards a far electrode because the two are shorted. A peak is one in the density of Kohn–Sham states on the oxide's atoms near the defect, between −5 and +2.8 eV, and isn't a charge transition level. An orbital of both spins that lay wholly on those atoms would count as two states. The defect's charge state counts from the clean site, and is inferred from the count of electrons, the spin and the electrode's gain of Bader electrons, where those agree. Other charge states are given if they were found within 0.7 eV in r²SCAN, or 0.35 in HSE06. The electrode's gain is a tenth to four fifths of the charge, since the oxide's polarisation offsets part of it, and its outer layer can take part.", "the_site_in_the_clean_stack_in_r²SCAN": [{"atom": "Si102", "bonds_angstrom": ["O 1.60", "O 1.62", "O 1.63", "O 1.64"], "bader_charge": 3.35}], "formation_energy_eV": {"HSE06": 0.89, "LAK": 0.52, "r²SCAN": 0.7}, "inferred_charge_state": {"HSE06": "−1", "LAK": "−1", "r²SCAN": "−1"}, "electron_barrier_of_the_clean_interface_eV": {"HSE06": 3.37, "LAK": 2.76, "r²SCAN": 3.07}, "agreement_of_the_functionals": {"formation_energy": "the same sign in all, with a spread of 0.37 eV, or 53% of its mean size"}, "relaxed_structure": {"HSE06": {"bonds_angstrom": {"Al186": {"O164": 1.73, "O160": 1.74, "O109": 1.76, "O84": 1.77}}, "largest_move_of_a_host_atom_angstrom": {"within 5 Å": 0.23, "beyond": 0.14}, "near_atoms_angstrom": {"Al186": [0.0, 0.0, 0.0], "O164": [-0.48, -0.39, -1.61], "O160": [-0.3, 1.66, 0.42], "O109": [-0.85, -0.84, 1.29], "O84": [1.76, -0.17, -0.04], "Si145": [0.04, 2.14, 1.89], "Si123": [-0.58, -0.51, 2.83], "O95": [0.3, 0.87, 2.9], "Si134": [2.9, 0.73, -0.65], "Si115": [-0.06, -0.93, -3.03], "O142": [0.51, 2.5, -2.23], "O159": [2.93, 2.23, -0.04], "O94": [2.86, 0.88, -2.27], "O169": [-3.38, -1.67, -0.63], "O92": [0.68, -2.39, -2.91], "O93": [1.36, 3.06, 1.98], "O144": [0.11, -1.82, 3.49]}}, "r²SCAN": {"bonds_angstrom": {"Al186": {"O164": 1.73, "O160": 1.74, "O109": 1.76, "O84": 1.77}}, "largest_move_of_a_host_atom_angstrom": {"within 5 Å": 0.24, "beyond": 0.13}}}, "electrons": {"HSE06": {"oxide_edges_nearest_the_defect_in_the_clean_stack_eV": {"valence": -4.14, "conduction": 3.33}, "those_edges_as_the_layer_of_defects_shifts_them_eV": {"valence": -2.33, "conduction": 5.15}, "peaks_that_it_adds_in_that_gap": "none found", "bader_electrons_gained_by_the_electrode": -0.57, "bader_charges": {"Al186": 2.59, "O164": -1.68, "O160": -1.67, "O109": -1.67, "O84": -1.68}, "their_changes_from_the_clean_stack": {"O164": 0.0, "O160": 0.0, "O109": -0.01, "O84": 0.0}, "spin_on_the_near_atoms_muB": 0.0, "shift_of_the_oxide's_bands_eV_by_distance_from_that_interface": {"5 Å": 1.6, "8 Å": 1.82, "12 Å": 1.79, "15 Å": 1.1, "17 Å": 0.61}}, "LAK": {"oxide_edges_nearest_the_defect_in_the_clean_stack_eV": {"valence": -3.48, "conduction": 2.74}, "those_edges_as_the_layer_of_defects_shifts_them_eV": {"valence": -1.71, "conduction": 4.51}, "peaks_that_it_adds_in_that_gap": [{"eV": -1.48, "state": "filled", "states_on_the_near_atoms": 6.3, "mostly_on": ["O109", "O164", "O95", "O84"]}, {"eV": -0.92, "state": "filled", "states_on_the_near_atoms": 3.7, "mostly_on": ["O160", "O109", "O84"]}], "bader_electrons_gained_by_the_electrode": -0.55, "bader_charges": {"Al186": 2.6, "O164": -1.7, "O160": -1.69, "O109": -1.69, "O84": -1.69}, "their_changes_from_the_clean_stack": {"O164": 0.0, "O160": 0.0, "O109": 0.0, "O84": 0.0}, "spin_on_the_near_atoms_muB": 0.0, "shift_of_the_oxide's_bands_eV_by_distance_from_that_interface": {"5 Å": 1.56, "8 Å": 1.77, "12 Å": 1.74, "15 Å": 1.07, "17 Å": 0.59}}, "r²SCAN": {"oxide_edges_nearest_the_defect_in_the_clean_stack_eV": {"valence": -3.33, "conduction": 3.04}, "those_edges_as_the_layer_of_defects_shifts_them_eV": {"valence": -1.56, "conduction": 4.81}, "peaks_that_it_adds_in_that_gap": [{"eV": -1.3, "state": "filled", "states_on_the_near_atoms": 6.4, "mostly_on": ["O109", "O95", "O164", "O84"]}], "bader_electrons_gained_by_the_electrode": -0.55, "bader_charges": {"Al186": 2.6, "O164": -1.68, "O160": -1.68, "O109": -1.68, "O84": -1.68}, "their_changes_from_the_clean_stack": {"O164": 0.0, "O160": 0.0, "O109": 0.0, "O84": 0.0}, "spin_on_the_near_atoms_muB": 0.0, "shift_of_the_oxide's_bands_eV_by_distance_from_that_interface": {"5 Å": 1.57, "8 Å": 1.77, "12 Å": 1.74, "15 Å": 1.07, "17 Å": 0.59}}}, "run_times": ["search of the defect's forms with the learned potential PET-MAD (185 atoms): 153 s on 16 vCPUs (Intel Xeon).", "relaxation with r²SCAN, 7 runs (185 atoms): 163 to 944 s each on 16 vCPUs (AMD EPYC, Intel Xeon, Intel Xeon 6975P-C).", "single point with r²SCAN, 4 runs (185 atoms): 195 to 911 s each on 16 vCPUs (AMD EPYC, AMD EPYC 9755).", "relaxations with a learned potential, and not DFT (185 atoms): 9 s on one shared H100.", "single point with HSE06 (185 atoms): 1,002 s on one H200.", "relaxation with HSE06, 3 runs (185 atoms): 96 to 164 s each on one H100.", "single point with HSE06, 2 runs (185 atoms): 198 to 344 s each on one H100.", "single point with LAK, 2 runs (185 atoms): 747 to 2,376 s each on 16 vCPUs (AMD EPYC, Intel Xeon)."]}